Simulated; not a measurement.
{"film": "amorphous In–Ga–Zn oxide (In:Ga:Zn = 1:1:4)", "defect": "one H in an oxygen vacancy", "method": "Plane-wave PAW DFT in VASP 6.6.1, with the potentials In_d, Ga_d_GW, Zn, O and H, at 450 eV, in a periodic amorphous cell of about 72 metal atoms, made self-consistent at the one k-point (¼, ¼, ¼). Each run begins with a rough one in PBEsol, which in a charged cell gives a BRMIX warning, as it starts from neutral atoms. Every run is a single point at a structure that r²SCAN relaxed in our DFT code, in a cell that a learned potential had quenched. A defect's structure is a minimum from a search about one site. It needn't be the lowest there, nor its charge the stable one. The cell has one defect for about 100 O, and a uniform background cancels any charge. Its O are matched to the perfect film's by the least movement, which also names any vacant site, and a distance from the defect is from the nearest of that site and its H. r²SCAN and LAK are meta-GGAs, and HSE06 is a screened hybrid. A quadrupole coupling, as NMR sees it, is C_Q = eQV_zz/h, where V_zz is the largest principal value in size of the electric field gradient at the nucleus, with the atoms at rest and no spin. η is that tensor's asymmetry, from 0 to 1, and near 1 the sign of C_Q means little. Q is 2.85783 for ²H, −25.58 for ¹⁷O, 772 for ¹¹⁵In, 107 for ⁷¹Ga and 122 for ⁶⁷Zn, in mb (Pyykkö, Mol. Phys. 116, 1328, 2018), the last good to 8%. The cores are frozen, so their polarisation is left out. The atoms described are any H, any hydroxyl's O, the nearest metal to any H on metal and, where electrons are trapped, the nearby metal or pair of metals whose spheres gain most s electrons in r²SCAN. Beside an H, those must also match the metals that hold the electrons in our DFT code. If that leaves no O or no metal, the most changed one is added, which is that within 4 Å whose 1s level the defect moves most, up or down. In, Ga and Zn count as bonded to O within 2.65, 2.35 and 2.5 Å, and to H within 2.45, 2.2 and 2.25, and H to O within 1.3.", "film's_making": "The film is modelled by 6 cubic, periodic and stoichiometric cells of 156 atoms, with no surface and no hydrogen of their own. A learned potential cooled each from a melt, at 10 K/ps from 1,900 to 700 K, at no pressure. 2 more of this film's cells were dropped for beginning to crystallise. r²SCAN relaxed the cells to zero pressure, though a cube keeps a shear stress of about 1 GPa, and aged them: it put a vacancy (neutral, and +2) or a proton at each O, or a hydride beside each metal atom, relaxed, undid that and relaxed again, and kept any form that was over 0.04 eV lower with no O–O or metal–metal bond. A wider search can still find lower ones. A sputtered or ALD film isn't made so, and its structure may differ.", "known_errors": "Against PySCF's r²SCAN with all electrons in 11 small molecules, the gradients at In, Ga and Zn were on average 10 to 12% too small with the usual potentials, and 2 to 4% with semicore ones, which free the next s and p shells. With either they were about 4% too small at O, and 3% too large at H. In four cells of amorphous InGaZnO₄, semicore potentials raised In's by 10%, Ga's by 9% and Zn's by 4%. No value here is corrected for that. In five defects' cells with the usual potentials, a cutoff of 600 eV or four k-points moved an element's in r²SCAN by under 1% on average. No larger cell was tried, and no second code has repeated a film.", "lab_check": "Against seven measured couplings of Zn, Ga and O in crystalline oxides and hydroxides, r²SCAN's median miss was 20%, which misses our bar of 15%, LAK's 20% and HSE06's 18%. r²SCAN's were 20 to 26% too small at three Ga, 43% at the one Zn, and up to 17% too large at three O. With semicore potentials, which we tried afterwards, its median miss was 18%. We found none at In or H, or in a film.", "series": "Quadrupole couplings: single H atoms in oxygen vacancies in amorphous In–Ga–Zn oxide (In:Ga:Zn = 1:1:4)", "cell": {"name": "cell 5, site 98", "atoms_with_no_defect": "In12 Ga12 Zn48 O84", "side_Å": 12.55, "film's_density_g/cm³": 5.7}, "charge": "+1", "hydrogen_is": "H on metal", "metals_about_the_vacant_site_in_the_perfect_film": "InZn3", "atoms_within_4_Å_of_the_defect_or_described_below,_by_their_numbers_in_this_cell,_xyz_in_Å": "the vacant site: 0.17 -0.30 0.10; H 155: 0.00 0.00 0.00; Zn 51: -0.61 0.34 1.54; Zn 46: 0.94 1.05 -1.13; Zn 30: -0.88 -1.23 -1.05; In 7: 1.20 -2.37 0.89; O 105: -0.13 -1.48 2.31; O 89: -2.46 -0.17 -1.02; O 75: -0.28 -2.96 -0.42; O 131: 2.33 1.57 0.02; O 94: -0.45 1.61 -2.32; O 149: 0.73 1.42 2.60; O 125: 2.48 -2.21 -0.87; O 141: 2.80 -1.29 1.69; O 150: -0.05 -1.54 -2.90; O 82: 2.33 0.35 -2.38; O 116: -2.08 1.15 2.51; Ga 21: 2.40 1.90 1.83; Zn 29: 0.88 -0.31 3.66; In 11: -2.85 1.88 -1.41; Zn 57: -0.54 0.25 -3.73; In 0: 2.13 -1.70 -2.86", "nuclei": [{"nucleus": "²H of atom 155", "is": "an H on metal", "neighbours_(and_how_many_O_each_metal_has)": "Zn at 1.69 Å (3 O), Zn at 1.81 Å (3 O), Zn at 1.84 Å (3 O); nearest O at 2.67 and 2.75 Å", "C_Q_MHz": {"r²SCAN": 0.043, "LAK": 0.044, "HSE06": -0.046}, "η": {"r²SCAN": 0.99, "LAK": 1.0, "HSE06": 0.98}}, {"nucleus": "¹⁷O of atom 105", "is": "the most changed O within 4 Å", "neighbours_(and_how_many_O_each_metal_has)": "Zn at 1.95 Å (4 O), Zn at 2.04 Å (3 O), Zn at 2.05 Å (4 O), In at 2.14 Å (5 O)", "from_the_defect_Å": 2.53, "in_the_perfect_film": "Zn at 1.91 Å (4 O), Zn at 2.00 Å (4 O), Zn at 2.11 Å (4 O), In at 2.16 Å (6 O)", "moved_from_there_Å": 0.2, "in_the_perfect_film_in_r²SCAN": {"C_Q_MHz": -3.03, "η": 0.68}, "C_Q_MHz": {"r²SCAN": -2.3, "LAK": -2.16, "HSE06": -2.33}, "η": {"r²SCAN": 0.7, "LAK": 0.68, "HSE06": 0.79}}, {"nucleus": "⁶⁷Zn of atom 51", "is": "the nearest metal to an H on metal", "neighbours": "O at 1.94, 2.03 and 2.04 Å; H at 1.69 Å; nearest metal Zn at 2.67 Å", "from_the_defect_Å": 1.69, "in_the_perfect_film": "O at 1.87, 1.92, 2.06 and 2.11 Å; nearest metal Zn at 2.64 Å", "moved_from_there_Å": 0.12, "in_the_perfect_film_in_r²SCAN": {"C_Q_MHz": -29.3, "η": 0.3}, "C_Q_MHz": {"r²SCAN": -15.8, "LAK": -16.2, "HSE06": -16.5}, "η": {"r²SCAN": 0.4, "LAK": 0.38, "HSE06": 0.36}}], "other_atoms_within_4_Å": {"columns": "the atom (and its neighbours), its distance from the defect in Å, C_Q in MHz in the perfect film in r²SCAN, the same here in r²SCAN, LAK and HSE06, and η here in r²SCAN", "rows": ["Zn 46 (3 O and 1 H, was 4 O) 1.81 20.5 -33.8 -33.9 -35.3 0.84", "Zn 30 (3 O and 1 H, was 4 O) 1.81 27.5 -31.4 -31.7 -32.6 0.60", "In 7 (5 O, was 6 O) 2.44 -165 -218 -217 -230 0.82", "O 89 (InZn2, was InZn3) 2.67 -3.96 -5.15 -4.86 -5.38 0.67", "O 75 (InZn3) 2.75 3.45 3.95 3.71 4.13 0.45", "O 131 (InGaZn) 2.81 4.81 4.93 4.55 5.17 0.43", "O 94 (InZn3) 2.86 -1.38 -1.82 -1.88 -1.82 0.72", "O 149 (GaZn3) 3.05 -2.91 -2.33 -2.12 -2.51 0.78", "O 125 (In2Ga) 3.15 -3.86 4.16 3.88 4.38 0.80", "O 141 (InGaZn) 3.22 3.62 3.59 3.35 3.72 0.18", "O 150 (InGaZn2) 3.25 3.77 2.75 2.64 2.86 0.52", "O 82 (In2Zn2) 3.34 -1.78 -1.76 -1.61 -1.92 0.44", "O 116 (In2Zn2) 3.45 2.89 -2.69 -2.54 -2.82 0.94", "Ga 21 (4 O) 3.56 -10.5 10.0 10.0 10.3 0.92", "Zn 29 (4 O) 3.63 -15.8 16.5 16.8 16.9 0.89", "In 11 (6 O) 3.70 204 226 224 239 0.08", "Zn 57 (4 O) 3.78 -29.0 -22.2 -22.6 -23.3 0.75", "In 0 (5 O) 3.81 161 233 230 246 0.62"]}, "run_times": ["r²SCAN ground state, with core levels and field gradients, in VASP, 2 runs (156 atoms): 493 to 602 s each on 16 vCPUs (AMD EPYC).", "LAK ground state, with core levels and field gradients, in VASP (156 atoms): 604 s on 16 vCPUs (Intel Xeon).", "HSE06 ground state, with core levels and field gradients, in VASP (156 atoms): 3,972 s on 16 vCPUs (AMD EPYC)."]}